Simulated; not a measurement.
{"material": "amorphous SnO₂", "defect": "W in place of Sn", "method": "These results are calculated by density functional theory, in the hybrid HSE06 unless a key names another functional. The film is modelled by 6 periodic cells, with no surface, which were chosen from 8 for a low energy and a wide gap. First the learned potential PET-MAD-S 1.6 quenched them from the melt at about 60 K/ps, with springs to keep hot anions from pairing. r²SCAN then aged each by keeping whichever of over 100 local disturbances lowered it, and r²SCAN+rVV10 relaxed it to zero stress. Plain r²SCAN then relaxed its atoms once more. Each site is a random Sn atom of a cell. The film only relaxes about the defect, and isn't melted or annealed with it, so an impurity that was there during growth may be bonded otherwise. Our plane-wave PAW DFT code relaxed each charge at fixed volume and spin, first in r²SCAN (500 eV) from distorted starts and from the neighbouring charges' structures, and then in HSE06 (450 eV) from the best of those, at the k-point (¼, ¼, ¼), with Γ too for the band edges. Spin–orbit coupling and zero-point motion are left out. Charged cells have Kumagai and Oba's correction, and vertical levels that of Gake et al., both in our own code, with the film's dielectric constants from perturbation theory in r²SCAN, at Γ in one to three of its cells.", "known_error": "In our tests, mostly on vacancies, H and main-group guests in oxides and nitrides, a site's thermodynamic level in HSE06 moved by 0.05 eV in VASP at the same structures (root mean square), by 0.2 in a cell four times as large, and by 0.2 with 60% more starts, which moved a mean of six sites by 0.1. Most hardly moved, and a few by 1 eV or more. Those starts moved HSE06's vertical levels by 0.4 eV, and formation energies in both HSE06 and r²SCAN by 0.2, apart from two sites in Si₃N₄. Where we compared them, HSE06's gaps of such cells lay from about 1.5 eV under measured ones (SiO₂ and AlN) to about 1 over (Nb₂O₅), so whether a level near an edge is in a real film's gap isn't settled.", "check_against_measurements": "In HSE06, eleven vertical levels in amorphous oxides were 0.9 eV from measured absorption, photoemission and detrapping energies (root mean square), which misses our bar of 0.6, though an absorption also has the attraction that these leave out. The error in a change was 1.2 eV, against 2.1 for predicting none. HSE06's thermodynamic levels in two silicate glasses failed against redox potentials in melts: under 80% of pairs were in order, and changes were worse than predicting none. A melt compensates each charge and these cells don't, and the errors follow the defect's charge, by about 1 eV for each unit.", "definitions": "A level is the Fermi level at which two relaxed charges are equal in energy, whatever barrier lies between them. A vertical level keeps the atoms of its first charge, and has no attraction between electron and hole. Each method's edges are its own highest filled and lowest empty levels of the same cell with nothing added. They can be tail states, and they and the film's own traps can lie on the miscoordinated atoms that a fast quench leaves. U is the level at which a charge gains an electron less that at which it loses one. It is given only at sites where every carrier is on or beside the defect, and the spin on the W changes in both steps with no bond between anions made or broken, so its mean needn't be the difference of the mean levels. A carrier counts as spread if under about half of it lies in a sphere of 15 atoms' volume. So small a cell can't hold a shallow, hydrogen-like state. A state with no unpaired electron is spin-restricted. Each method has its own state of each charge, which is the lowest that it found, except that one with a spread carrier has to be 0.7 eV lower to count, and one with a carrier trapped elsewhere 0.5 eV. Charges that weren't tried can be lower, as the film itself can trap further carriers. A bond is any contact within 0.45 Å of the covalent radii's sum that no third atom bridges at over 80°. Formation energies have the Fermi level at the method's own valence edge, and exchange atoms with bcc W and grey Sn. They leave out what the glass itself gained, where undoing the defect shows a gain. If the W held all the change, its formal valence would be the charge plus 4. An atom's spin or share is that in its Voronoi cell.", "charges_tried": ["+2", "+1", "0", "−1"], "site": "4 of 6", "place_angstrom": [2.69, 8.52, 6.11], "bonds_of_the_Sn_that_was_there_in_r2scan": "O at 2.03, O at 2.04, O at 2.05, O at 2.11, O at 2.12, O at 2.23 Å", "the_host_cells_atoms_by_number_of_bonds_in_r2scan": {"O": {"2": 5, "3": 63, "4": 2}, "Sn": {"5": 5, "6": 28, "7": 2}}, "structure_before_relaxing_made_from_the_r2scan_host": {"lattice_angstrom": [[11.402, 0.117, -0.238], [0.113, 10.797, -0.205], [-0.235, -0.208, 10.659]], "positions_angstrom": {"O1": [2.22, 2.74, 1.47], "O2": [10.14, 9.42, 7.21], "O3": [3.36, 10.48, 5.67], "O4": [4.82, 5.14, 2.69], "O5": [4.59, 1.64, 4.82], "O6": [10.45, 1.57, 7.45], "O7": [7.07, 0.49, 0.12], "O8": [5.17, 8.5, 3.96], "O9": [1.44, 6.41, 10.57], "O10": [8.91, 8.32, 10.08], "O11": [3.49, 7.62, 2.02], "O12": [1.9, 9.0, 4.28], "O13": [7.4, 3.14, 1.18], "O14": [3.77, 1.87, 7.65], "O15": [5.37, 4.97, 5.31], "O16": [0.15, 0.41, 1.94], "O17": [3.04, 10.52, -0.05], "O18": [6.83, 8.38, 1.45], "O19": [1.16, 1.47, 4.65], "O20": [9.75, 6.86, 6.24], "O21": [1.24, 2.93, 6.63], "O22": [5.2, -0.11, 2.29], "O23": [4.04, 1.62, 10.19], "O24": [9.22, 9.83, 1.95], "O25": [0.78, 7.86, 6.42], "O26": [7.32, 1.51, 8.49], "O27": [4.08, 4.76, 0.13], "O28": [5.25, 10.15, 8.38], "O29": [9.71, 6.1, 0.91], "O30": [0.21, 1.46, 10.11], "O31": [10.88, 10.2, 4.36], "O32": [9.63, 2.24, 1.26], "O33": [7.23, 6.4, 6.62], "O34": [8.12, 0.89, 6.21], "O35": [3.98, 7.84, 10.3], "O36": [1.44, 0.55, 8.09], "O37": [11.1, 7.4, 3.46], "O38": [4.69, 7.66, 6.62], "O39": [7.44, 8.8, 7.42], "O40": [0.36, 9.16, 9.96], "O41": [5.99, 3.77, 9.64], "O42": [0.21, 4.2, 0.44], "O43": [2.89, 9.01, 8.07], "O44": [4.55, 4.91, 7.85], "O45": [6.12, 10.11, 5.53], "O46": [9.46, 0.08, 9.95], "O47": [8.53, 8.98, 4.76], "O48": [6.99, 6.7, 4.02], "O49": [4.88, 2.65, 2.16], "O50": [3.11, 3.71, 5.02], "O51": [2.17, 5.82, 7.39], "O52": [9.02, 3.25, 9.31], "O53": [7.16, 3.84, 6.95], "O54": [2.89, 0.24, 3.04], "O55": [7.54, 0.88, 3.23], "O56": [1.36, 5.55, 2.45], "O57": [0.16, 5.04, 5.16], "O58": [2.07, 3.61, 9.36], "O59": [10.77, 6.77, 8.64], "O60": [11.27, 3.57, 2.83], "O61": [9.79, 1.86, 4.08], "O62": [2.92, 6.83, 4.86], "O63": [10.98, 4.37, 7.98], "O64": [6.67, 5.95, 1.2], "O65": [8.96, 4.8, 3.41], "O66": [6.96, 3.39, 4.07], "O67": [8.33, 5.88, 9.1], "O68": [6.23, 6.97, 9.26], "O69": [9.41, 3.76, 5.83], "O70": [1.0, 8.77, 1.81], "Sn71": [8.86, 0.12, 4.51], "Sn72": [2.14, 4.84, 0.61], "Sn73": [2.79, 1.8, 5.85], "Sn74": [1.85, 7.33, 3.16], "Sn75": [6.54, 5.22, 8.24], "Sn76": [3.58, 5.39, 6.1], "Sn77": [9.15, 7.83, 8.05], "Sn78": [2.14, 8.26, 10.86], "Sn79": [5.74, 4.19, 1.05], "Sn80": [10.49, 8.4, 5.16], "Sn81": [8.48, 2.84, 2.86], "Sn82": [4.77, 8.16, 8.59], "Sn83": [5.46, 7.08, 2.52], "Sn84": [7.95, 7.13, 0.25], "Sn85": [10.74, 5.54, 2.77], "Sn86": [0.23, 2.34, 1.35], "Sn87": [0.23, 5.89, 7.07], "Sn88": [6.62, 8.07, 5.49], "Sn89": [11.21, 3.16, 4.88], "Sn90": [10.58, 9.77, 0.51], "Sn91": [3.67, 1.19, 1.41], "Sn92": [4.03, 3.37, 9.06], "Sn93": [10.11, 5.09, 9.69], "Sn94": [1.11, 10.56, 3.38], "Sn95": [3.26, 0.17, 8.91], "Sn96": [7.62, 4.99, 5.15], "Sn97": [8.7, 2.59, 7.31], "Sn98": [7.24, 10.33, 1.57], "Sn99": [11.01, -0.07, 8.61], "Sn100": [0.64, 2.56, 8.49], "Sn101": [4.91, 3.5, 4.0], "Sn102": [6.89, 10.73, 7.26], "Sn103": [8.13, 1.72, 10.36], "Sn104": [4.68, 10.48, 4.02], "W105": [2.69, 8.52, 6.11]}}, "gap_in_hse06_ev": 2.2, "gap_in_r2scan_ev": 1.12, "levels": [{"charges": "+2/+1", "above_valence_edge_in_hse06_ev": 2.52, "below_conduction_edge_in_hse06_ev": -0.32, "above_valence_edge_in_r2scan_ev": 1.78, "notes_on_hse06": ["Here it lies above the conduction edge, so charge +1 is at best metastable."]}, {"charges": "+1/0", "above_valence_edge_in_hse06_ev": null, "below_conduction_edge_in_hse06_ev": null, "notes_on_hse06": ["Here there is no value, as a carrier is spread over the cell at charge 0."]}, {"charges": "0/−1", "above_valence_edge_in_hse06_ev": null, "below_conduction_edge_in_hse06_ev": null, "notes_on_hse06": ["Here there is no value, as a carrier is spread over the cell at charge 0 and −1."]}], "vertical_levels": [{"from_charge": "+1", "to_charge": "+2", "above_valence_edge_in_hse06_ev": 1.14, "below_conduction_edge_in_hse06_ev": 1.06}], "states_in_hse06": [{"charge": "+2", "unpaired_electrons": 0, "lowest_of_the_charges_tried_at_fermi_levels": "throughout the gap", "formation_energy_in_r2scan_ev": -4.08, "correction_included_in_hse06_ev": 0.51, "bonds_of_the_added_W": "O at 1.79, O at 1.86, O at 1.92, O at 1.97, O at 2.00, O at 2.07 Å", "unpaired_electrons_tried_in_either_method": [0], "starts": {"HSE06": 1, "r²SCAN": 7}, "largest_force_ev_per_angstrom": 0.034, "relaxed_positions_of_atoms_that_moved_over_0.15_angstrom": {"O3": [3.42, 10.2, 5.68], "O20": [9.91, 6.92, 6.25], "O25": [0.97, 8.33, 6.41], "O35": [3.86, 7.78, 10.19], "O38": [4.44, 7.56, 6.65], "O43": [2.91, 9.05, 7.91], "O51": [2.07, 6.08, 7.22], "Sn73": [2.77, 1.96, 5.86], "Sn87": [0.15, 5.69, 7.11], "Sn88": [6.82, 8.11, 5.37]}}, {"charge": "+1", "unpaired_electrons": 1, "carriers": "on or beside the defect", "formation_energy_in_r2scan_ev": -2.3, "correction_included_in_hse06_ev": 0.14, "bonds_of_the_added_W": "O at 1.87, O at 1.87, O at 2.01, O at 2.03, O at 2.15, O at 2.24, O at 2.36 Å", "atoms_with_most_spin": [{"atom": "W105", "spin": 0.74}], "unpaired_electrons_tried_in_either_method": [1], "starts": {"HSE06": 1, "r²SCAN": 8}, "largest_force_ev_per_angstrom": 0.04, "relaxed_positions_of_atoms_that_moved_over_0.15_angstrom": {"O3": [3.25, 10.37, 5.61], "O25": [0.66, 8.01, 6.28], "O35": [3.81, 7.74, 10.05], "O37": [11.09, 7.27, 3.35], "O43": [2.9, 9.05, 7.82], "O51": [2.26, 6.46, 7.17], "O57": [0.32, 5.07, 5.35], "Sn80": [10.36, 8.29, 4.91], "Sn85": [10.73, 5.49, 2.5], "W105": [2.5, 8.33, 6.13]}}, {"charge": "0", "unpaired_electrons": 2, "carriers": "some spread over the cell", "bonds_of_the_added_W": "O at 1.87, O at 1.87, O at 2.01, O at 2.02, O at 2.15, O at 2.24, O at 2.35 Å", "atoms_with_most_spin": [{"atom": "W105", "spin": 0.75}], "other_minima": [{"uncorrected_energy_over_this_in_hse06_ev": 0.02, "unpaired_electrons": 0}, {"uncorrected_energy_over_this_in_hse06_ev": 0.07, "unpaired_electrons": 0}], "unpaired_electrons_tried_in_either_method": [0, 2], "starts": {"HSE06": 4, "r²SCAN": 13}, "largest_force_ev_per_angstrom": 0.039, "relaxed_positions_of_atoms_that_moved_over_0.15_angstrom": {"O3": [3.25, 10.38, 5.62], "O25": [0.66, 8.01, 6.29], "O35": [3.8, 7.72, 10.04], "O37": [11.09, 7.28, 3.35], "O43": [2.89, 9.05, 7.82], "O51": [2.26, 6.45, 7.16], "O57": [0.31, 5.07, 5.33], "Sn80": [10.36, 8.29, 4.92], "Sn85": [10.73, 5.49, 2.51], "W105": [2.5, 8.33, 6.13]}}, {"charge": "−1", "unpaired_electrons": 1, "carriers": "some spread over the cell", "bonds_of_the_added_W": "O at 1.86, O at 1.86, O at 2.01, O at 2.04, O at 2.19, O at 2.20, O at 2.38 Å", "atoms_with_most_spin": [{"atom": "W105", "spin": 0.74}], "other_minima": [{"uncorrected_energy_over_this_in_hse06_ev": 0.21, "unpaired_electrons": 1}, {"uncorrected_energy_over_this_in_hse06_ev": 0.4, "unpaired_electrons": 3}, {"uncorrected_energy_over_this_in_hse06_ev": 0.5, "unpaired_electrons": 3}], "unpaired_electrons_tried_in_either_method": [1, 3], "starts": {"HSE06": 7, "r²SCAN": 18}, "largest_force_ev_per_angstrom": 0.005, "relaxed_positions_of_atoms_that_moved_over_0.15_angstrom": {"O3": [3.25, 10.37, 5.64], "O9": [1.15, 6.25, 10.62], "O11": [3.53, 7.6, 1.85], "O17": [3.18, 10.38, -0.09], "O25": [0.69, 8.05, 6.26], "O26": [7.15, 1.49, 8.49], "O29": [9.86, 6.27, 0.98], "O35": [3.58, 7.44, 9.86], "O43": [2.88, 9.03, 7.8], "O50": [3.18, 3.77, 5.16], "O51": [2.23, 6.42, 7.11], "O59": [10.9, 7.08, 8.44], "O63": [11.1, 4.6, 8.11], "O67": [8.54, 5.92, 9.14], "Sn72": [2.15, 4.68, 0.68], "Sn76": [3.73, 5.5, 6.11], "Sn80": [10.36, 8.39, 4.98], "Sn93": [10.59, 5.64, 9.84], "W105": [2.51, 8.35, 6.11]}}]}